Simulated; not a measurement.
{"material": "amorphous SiO₂/largely crystalline HfO₂ with an oxide layer of 75% Sc and 25% Ba", "family": "dipole layers between amorphous silica and largely crystalline hafnia", "design": {"dopant": "Ba", "codopant": "Sc", "share": 75}, "added_cations_1e14_per_cm2": {"Ba": 1.81, "Sc": 5.44}, "method": "Learned potentials made this structure. NEP89 quenched the two films, and PET-MAD relaxed them, and then, with every mass set to 25 u, melted the middle of the stack at 5000 K, held it at 3200 K for 4.5 ps, cooled it to 1400 K in 9 ps and then to 100 K, and relaxed it. r²SCAN at 500 eV (PAW, Γ point, dipole correction) then relaxed it for up to 12 steps, towards 0.12 eV/Å. Atoms tagged 0 stayed where the potentials put them, and those tagged 2 moved as one body. The undoped stacks' and crystalline oxides' values were calculated beforehand in the DFT code, with the same PAW files. A threshold shift is the vacuum step of a blank, which is the same stack with a layer of HfO₂, less this stack's.", "check_against_measurements": "This method missed its check: for six elements, differences between mean shifts were 0.32 V off, where 0.25 was allowed and predicting no change gives 0.44. That supports a large change's direction, and not its size. The other quantities are unchecked. No measured shift was compared for Ba. Measured with Sc alone, in other stacks: −0.05 V for a whole film of its oxide, with fixed charge taken out (Adachi et al., ECS Transactions 11(4), 157, 2007).", "limits": "There is no silicon channel, gate metal or fixed charge, and the layer was put at the interface by hand. The potentials have no explicit long-range electrostatics. PET-MAD's energies favour large dipoles more than r²SCAN's do, so it probably exaggerates differences between layers. The slab's free faces can set its gap. The melt's height is fixed by an assumed volume for each oxide, which the added thickness mostly repeats.", "note": "This is one small glass. Its step scatters from glass to glass by 0.6 to 1.2 V, depending on the layer, so only the mean of many is a prediction. A state's shares are as the DFT code divides it among the atoms, and another division would give other shares.", "zero_of_the_shifts": "The blank only adds HfO₂ to HfO₂, which should shift nothing, yet its vacuum step lies 0.26 ± 0.05 V from that of the stack with no layer, for an unknown cause. So the zero of these shifts is unsure by about that much, and those from the blank were mostly more negative than the measured ones.", "threshold_shift_of_all_cells_V": {"mean": -0.555, "standard_error": 0.081, "cells": 128, "mean_from_the_stack_with_no_layer": -0.291}, "r2SCAN": {"vacuum_step_hafnia_less_silica_eV": -0.94, "slab_gap_eV": 3.909, "highest_filled_state_shares": {"O": 0.96, "Si": 0.0, "Hf": 0.04, "Sc": 0.0, "Ba": 0.0}, "lowest_empty_state_shares": {"O": 0.38, "Si": 0.0, "Hf": 0.58, "Sc": 0.04, "Ba": 0.0}, "threshold_shift_V": -0.966, "largest_force_left_eV_per_angstrom": 0.112, "dopants": {"Ba": {"effective_coordination_number": 5.31, "oxygen_bond_angstrom": 2.695, "share_of_its_oxygens_on_Si": 0.5, "share_of_its_oxygens_on_Hf": 0.5}, "Sc": {"effective_coordination_number": 4.75, "oxygen_bond_angstrom": 2.061, "share_of_its_oxygens_on_Si": 0.32, "share_of_its_oxygens_on_Hf": 0.72}}, "Si_O_Si_bridges": 44, "oxygens_on_one_Si": 8, "O_O_bonds": 0}, "structure_from_the_learned_potentials": {"cell_angstrom": [10.5, 10.5, 29.0], "elements": "O O O O O Si O Si O O O O Si O Si O Si O Si O O O O Si O Si Si Si O Si O O O Si O Si Si O Si Si O O Si O O Si O Si O O O O O O O Si Si O O O O Si O O O O O O Si O O Si O Hf O O O O Hf Hf O O Hf O O Hf O O Hf O Hf O O O O O Hf O Hf O O O O O O O Hf O O O Hf Hf Hf O O Hf O Hf Hf O O O Hf Hf Hf O O O O O O Hf Hf Hf O O Hf O O O O O O Hf O Sc Sc O Sc O O Sc O O Sc Sc O O O O Ba O Ba", "tags": "0001011101010110011000000001011011100000001011011100110001011111101111011222212112112211212122221211222212212112211212122211112221121112111112121111111111111111111", "positions_angstrom": [[1.98, 3.914, 7.967], [7.871, 2.614, 8.084], [5.545, 5.747, 6.588], [3.018, 9.114, 10.355], [4.013, 0.08, 6.008], [1.585, 1.209, 12.273], [5.735, 4.775, 10.667], [1.033, 5.721, 11.487], [9.98, 6.447, 5.207], [7.559, 2.087, 14.224], [4.756, 4.007, 8.356], [7.075, 10.224, 9.484], [0.583, 4.335, 8.696], [5.994, 8.318, 10.68], [3.034, 7.952, 11.527], [0.914, 9.46, 8.946], [7.845, 2.907, 6.469], [1.675, 10.384, 13.194], [2.18, 10.294, 9.553], [8.814, 4.104, 5.948], [8.344, 1.584, 5.634], [6.611, 7.559, 8.266], [1.002, 4.284, 5.553], [5.262, 9.753, 6.624], [1.362, 9.98, 6.432], [8.335, 0.04, 6.156], [10.143, 5.045, 6.047], [6.9, 1.013, 10.495], [5.351, 8.254, 6.001], [8.029, 3.615, 14.253], [6.478, 0.583, 11.964], [2.798, 0.661, 8.26], [10.069, 5.654, 12.15], [6.872, 7.728, 11.916], [2.868, 2.17, 12.768], [9.176, 7.733, 5.845], [5.084, 4.227, 6.787], [10.095, 8.07, 7.142], [2.203, 3.553, 6.378], [0.196, 9.522, 7.497], [6.27, 3.27, 6.219], [4.989, 9.603, 8.212], [3.151, 3.628, 12.135], [9.394, 0.018, 7.411], [8.368, 1.744, 10.462], [5.012, 3.526, 9.857], [2.123, 1.965, 6.074], [4.948, 5.633, 11.806], [7.438, 8.682, 13.105], [5.831, 2.141, 9.943], [6.756, 10.362, 6.496], [8.835, 9.25, 5.227], [3.599, 8.483, 12.921], [1.504, 7.283, 11.707], [10.26, 2.956, 8.869], [2.582, 0.539, 6.661], [6.294, 7.138, 6.718], [3.565, 3.382, 10.587], [7.734, 7.048, 6.037], [3.838, 6.578, 11.084], [8.579, 4.359, 10.202], [8.604, 5.218, 11.582], [7.988, 6.708, 11.313], [1.886, 4.609, 12.269], [1.72, 0.869, 10.688], [10.331, 5.324, 7.649], [0.291, 2.001, 12.779], [0.929, 5.258, 9.961], [8.741, 2.914, 9.427], [4.34, 4.511, 12.839], [3.7, 4.014, 5.97], [6.167, 8.904, 9.154], [5.889, 6.625, 12.687], [1.708, 7.307, 22.266], [5.206, 0.624, 23.793], [10.458, 0.937, 21.967], [5.205, 3.431, 23.731], [7.308, 1.865, 17.683], [8.709, 2.057, 22.261], [5.322, 0.468, 16.773], [9.908, 0.52, 15.385], [1.706, 0.624, 23.788], [1.938, 1.077, 17.832], [10.436, 1.703, 17.977], [5.209, 8.684, 23.739], [5.209, 7.308, 22.27], [7.006, 4.949, 18.286], [9.583, 9.051, 17.66], [3.459, 9.973, 23.365], [3.633, 7.207, 17.982], [10.46, 9.975, 23.363], [1.221, 7.442, 19.765], [3.457, 0.938, 21.973], [8.708, 5.872, 23.791], [5.203, 5.87, 23.793], [6.962, 8.716, 21.788], [2.23, 8.403, 17.266], [10.458, 6.19, 21.971], [8.91, 0.343, 17.022], [6.813, 7.542, 17.882], [1.706, 5.871, 23.786], [3.457, 6.191, 21.971], [1.704, 3.431, 23.726], [6.957, 6.192, 21.978], [1.51, 4.517, 20.216], [3.451, 3.461, 21.776], [10.455, 4.72, 23.355], [9.123, 6.332, 16.219], [10.457, 8.711, 21.785], [8.428, 10.227, 19.705], [0.041, 3.189, 19.543], [3.454, 4.721, 23.357], [5.206, 2.057, 22.264], [5.281, 2.264, 20.148], [4.748, 4.847, 16.859], [6.959, 9.974, 23.369], [5.077, 2.283, 16.004], [1.706, 2.056, 22.257], [0.126, 4.999, 16.356], [1.711, 8.682, 23.734], [8.706, 3.433, 23.73], [10.453, 3.462, 21.772], [2.126, 5.831, 18.924], [3.416, 3.151, 19.686], [10.237, 8.946, 19.581], [1.402, 9.773, 18.566], [6.956, 3.465, 21.778], [6.958, 0.942, 21.979], [8.709, 8.683, 23.743], [9.925, 4.665, 18.246], [3.767, 1.859, 18.116], [6.956, 4.722, 23.362], [7.052, 1.421, 19.602], [5.314, 6.112, 18.473], [3.502, 9.977, 16.932], [8.712, 0.625, 23.79], [6.902, 8.69, 19.583], [1.721, 1.945, 19.975], [5.484, 7.369, 20.128], [5.96, 10.292, 18.788], [8.731, 7.513, 19.903], [3.466, 8.715, 21.783], [8.762, 2.379, 20.142], [8.709, 7.31, 22.271], [2.13, 3.826, 17.927], [8.499, 6.264, 18.14], [3.252, 3.391, 16.262], [7.063, 4.536, 15.181], [3.158, 9.745, 14.385], [9.497, 3.673, 15.047], [2.071, 1.576, 15.912], [6.786, 0.294, 13.854], [1.27, 6.481, 17.159], [1.877, 8.534, 15.349], [6.378, 3.629, 16.765], [0.462, 2.213, 14.742], [5.054, 10.316, 14.782], [1.565, 4.057, 15.288], [3.992, 5.059, 19.527], [7.204, 10.224, 16.097], [6.598, 7.118, 15.226], [7.987, 4.351, 12.79], [10.297, 8.716, 13.942]]}, "structure_after_r2SCAN": {"cell_angstrom": [10.5, 10.5, 29.0], "elements": "O O O O O Si O Si O O O O Si O Si O Si O Si O O O O Si O Si Si Si O Si O O O Si O Si Si O Si Si O O Si O O Si O Si O O O O O O O Si Si O O O O Si O O O O O O Si O O Si O Hf O O O O Hf Hf O O Hf O O Hf O O Hf O Hf O O O O O Hf O Hf O O O O O O O Hf O O O Hf Hf Hf O O Hf O Hf Hf O O O Hf Hf Hf O O O O O O Hf Hf Hf O O Hf O O O O O O Hf O Sc Sc O Sc O O Sc O O Sc Sc O O O O Ba O Ba", "tags": "0001011101010110011000000001011011100000001011011100110001011111101111011222212112112211212122221211222212212112211212122211112221121112111112121111111111111111111", "positions_angstrom": [[1.98, 3.914, 7.967], [7.871, 2.614, 8.084], [5.545, 5.747, 6.588], [2.982, 9.068, 10.336], [4.013, 0.08, 6.008], [1.47, 1.156, 12.187], [5.674, 4.682, 10.658], [0.932, 5.668, 11.481], [9.98, 6.447, 5.207], [7.027, 2.037, 14.101], [4.756, 4.007, 8.356], [7.126, 10.17, 9.437], [0.583, 4.335, 8.696], [5.877, 8.3, 10.623], [2.949, 7.863, 11.463], [0.914, 9.46, 8.946], [7.845, 2.907, 6.469], [1.489, 10.264, 12.996], [2.188, 10.278, 9.538], [8.814, 4.104, 5.948], [8.344, 1.584, 5.634], [6.611, 7.559, 8.266], [1.002, 4.284, 5.553], [5.262, 9.753, 6.624], [1.362, 9.98, 6.432], [8.335, 0.04, 6.156], [10.143, 5.045, 6.047], [6.875, 0.969, 10.426], [5.351, 8.254, 6.001], [7.583, 3.538, 14.106], [6.387, 0.476, 11.843], [2.798, 0.661, 8.26], [9.951, 5.612, 12.126], [6.73, 7.667, 11.84], [2.716, 2.117, 12.752], [9.176, 7.733, 5.845], [5.084, 4.227, 6.787], [10.095, 8.07, 7.142], [2.203, 3.553, 6.378], [0.196, 9.522, 7.497], [6.27, 3.27, 6.219], [4.989, 9.603, 8.212], [3.039, 3.552, 12.092], [9.394, 0.018, 7.411], [8.327, 1.733, 10.446], [4.963, 3.446, 9.833], [2.123, 1.965, 6.074], [4.828, 5.549, 11.738], [7.261, 8.623, 13.028], [5.784, 2.063, 9.852], [6.756, 10.362, 6.496], [8.835, 9.25, 5.227], [3.488, 8.312, 12.884], [1.403, 7.229, 11.649], [10.26, 2.956, 8.869], [2.582, 0.539, 6.661], [6.294, 7.138, 6.718], [3.511, 3.289, 10.56], [7.734, 7.048, 6.037], [3.734, 6.488, 10.979], [8.536, 4.357, 10.145], [8.485, 5.188, 11.532], [7.902, 6.695, 11.262], [1.767, 4.528, 12.222], [1.711, 0.886, 10.612], [10.331, 5.324, 7.649], [0.109, 1.891, 12.593], [0.888, 5.273, 9.94], [8.737, 2.899, 9.42], [4.21, 4.456, 12.786], [3.7, 4.014, 5.97], [6.158, 8.895, 9.132], [5.769, 6.555, 12.584], [1.142, 6.937, 21.982], [4.639, 0.254, 23.509], [9.891, 0.567, 21.683], [4.638, 3.061, 23.447], [6.697, 1.552, 17.415], [8.142, 1.687, 21.977], [4.843, 0.24, 16.553], [9.311, 0.265, 15.057], [1.139, 0.254, 23.504], [1.398, 0.743, 17.597], [9.914, 1.393, 17.687], [4.643, 8.314, 23.456], [4.642, 6.938, 21.986], [6.446, 4.576, 18.04], [9.112, 8.776, 17.387], [2.892, 9.603, 23.081], [3.126, 6.89, 17.718], [9.893, 9.605, 23.079], [0.69, 7.096, 19.6], [2.891, 0.568, 21.689], [8.142, 5.502, 23.507], [4.636, 5.5, 23.509], [6.395, 8.346, 21.504], [1.74, 8.081, 16.953], [9.891, 5.82, 21.687], [8.431, 0.046, 16.771], [6.3, 7.191, 17.666], [1.14, 5.501, 23.502], [2.891, 5.821, 21.687], [1.138, 3.061, 23.442], [6.39, 5.822, 21.694], [1.002, 4.17, 19.978], [2.884, 3.091, 21.492], [9.888, 4.35, 23.072], [8.656, 6.023, 16.085], [9.891, 8.341, 21.501], [7.9, 9.89, 19.426], [-0.488, 2.861, 19.299], [2.887, 4.351, 23.073], [4.64, 1.687, 21.98], [4.713, 1.907, 19.875], [4.182, 4.513, 16.626], [6.392, 9.604, 23.085], [4.535, 2.027, 15.734], [1.14, 1.686, 21.973], [-0.339, 4.712, 16.187], [1.144, 8.312, 23.451], [8.14, 3.063, 23.446], [9.886, 3.092, 21.488], [1.621, 5.532, 18.72], [2.882, 2.829, 19.42], [9.71, 8.605, 19.322], [0.918, 9.413, 18.286], [6.389, 3.095, 21.494], [6.391, 0.572, 21.696], [8.143, 8.313, 23.459], [9.405, 4.346, 18.052], [3.222, 1.55, 17.821], [6.389, 4.352, 23.078], [6.501, 1.096, 19.337], [4.775, 5.772, 18.203], [3.069, 9.638, 16.596], [8.146, 0.255, 23.506], [6.353, 8.354, 19.333], [1.179, 1.599, 19.681], [4.93, 7.024, 19.859], [5.421, 9.96, 18.555], [8.202, 7.182, 19.637], [2.9, 8.345, 21.499], [8.227, 2.025, 19.855], [8.142, 6.94, 21.987], [1.563, 3.531, 17.679], [7.956, 5.865, 17.95], [2.736, 3.081, 16.029], [6.579, 4.465, 14.965], [2.81, 9.548, 14.305], [9.015, 3.441, 14.927], [1.535, 1.234, 15.674], [6.49, 0.149, 13.755], [0.777, 6.212, 16.958], [1.406, 8.261, 15.047], [5.852, 3.363, 16.437], [-0.033, 1.973, 14.557], [4.693, 10.174, 14.556], [1.07, 3.761, 15.062], [3.475, 4.721, 19.279], [6.729, 9.912, 15.908], [6.328, 7.126, 15.098], [7.792, 4.299, 12.674], [10.012, 8.617, 13.402]]}, "run_times": ["melt and quench of 2 cells with the learned potential PET-MAD, 64 runs (163 atoms): 2,089 to 5,390 s each on 4 vCPUs (AMD EPYC, Intel Xeon).", "r²SCAN relaxation, 128 runs (163 atoms): 116 to 1,160 s each on 16 vCPUs (AMD EPYC, Intel Xeon).", "HSE06 single point, 4 runs (163 atoms): 442 to 1,558 s each on 16 vCPUs (AMD EPYC, Intel Xeon)."]}